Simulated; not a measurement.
{"formula": "Mn2Pd5Sn", "space_group": "Pbam", "property": "relaxed structure and formation energy", "method": {"name": "r²SCAN", "program": "dft", "known_error": "On magnetic metals in our tests, it missed measured formation enthalpies by 0.08 eV per atom and volumes by 2% on average. Its competing phases and elements may have used any of our builds. Put on one zero, their energies agreed within 0.13 meV per atom in nine of ten, but about one magnetic run in fifty ended in another state."}, "notes": ["A learned potential took the relaxation's first steps, and DFT finished it. No distortion of lower symmetry was looked for, except any that an order of spins or orbitals brings, so the crystal may be unstable against one.", "The values with spin–orbit coupling rest on a further run, with no atom moved and the spins started along c. All the others leave it out.", "The hull is built from a list of measured and predicted phases of these elements, in the same method. Most of those were relaxed by a learned potential and then loosely by DFT, which in a few left the potential's cell as it was.", "In our tests the cohesive energies of 22 transition metals missed by 0.4 eV per atom on average, and a compound carries its elements' errors in proportion.", "The states at the Fermi level are averaged over about 0.1 eV.", "A label such as Pd1 counts that element's sites, in the structure's order.", "The formation energy is relative to antiferromagnetic δ-Mn (lower in r²SCAN than its usual form), fcc Pd (ferromagnetic in r²SCAN, unlike the real metal; the moments lower that metal by about 10 meV per Pd atom) and grey Sn.", "Our list of phases has no other structure of this formula, so none was compared.", "r²SCAN puts grey tin, the reference for Sn, about 0.1 eV per atom too far below white tin, the metal (against the real difference in Mehl et al., arXiv:2010.07168). So a metal's formation energy can be about 0.1 eV too high for each Sn atom, as our fit to measured intermetallics also finds, with a wide scatter. That changes its energy above the hull only where elemental Sn is a competing phase.", "r²SCAN can give a metal moments that are too large, or that the real one lacks, and can choose the wrong order."], "values": {"formation_energy_eV_per_atom": -0.519, "energy_above_hull_meV_per_atom": 3, "cohesive_energy_eV_per_atom": 4.3, "band_gap_eV": 0.0, "states_at_fermi_level_per_eV_per_atom": 0.2, "unenhanced_sommerfeld_coefficient_mJ_per_K2_per_mol_of_atoms": 0.48, "density_g_per_cm3": 10.14, "volume_Å3_per_atom": 15.58, "magnetic_order": "antiferromagnetic", "kind_of_order_is_decided_in_this_method": true, "net_moment_μB_per_formula_unit": 0.0, "formation_energy_with_spin_orbit_eV_per_atom": -0.515, "band_gap_with_spin_orbit_eV": 0.0, "states_at_fermi_level_with_spin_orbit_per_eV_per_atom": 0.2, "dimensions_of_bonding": 3, "is_polar": false, "nearest_neighbours_Å": {"Mn–Pd": 2.68, "Pd–Sn": 2.68}, "neighbours": {"Mn": "10 Pd at 2.68 to 2.87 Å and 2 Sn at 3.08 Å [cuboctahedron]", "Pd1": "2 Sn at 2.76 Å, 4 Mn at 2.77 Å and 6 Pd (2 at 2.80 and 4 at 2.91 Å) [cuboctahedron]", "Pd2": "2 Sn at 2.68 Å, 4 Mn at 2.68 to 2.87 Å and 6 Pd (2 at 2.87, 2 at 2.90 and 2 at 2.91 Å) [cuboctahedron]", "Pd3": "1 Sn at 2.72 Å, 4 Mn (2 at 2.75 and 2 at 2.77 Å) and 7 Pd at 2.77 to 2.90 Å [cuboctahedron]", "Sn": "8 Pd (4 at 2.68, 2 at 2.72 and 2 at 2.76 Å) and 4 Mn at 3.08 Å [cuboctahedron]"}, "shortest_distances_of_other_pairs_Å": {"Mn–Mn": 3.68}, "lowest_mixture_of_other_formulas": [{"formula": "MnPd", "space_group": "P4/mmm", "share_of_atoms": 0.5, "formation_energy_eV_per_atom": -0.544, "structure_is_from": "the Materials Project"}, {"formula": "Pd3Sn", "space_group": "Pm-3m", "share_of_atoms": 0.5, "formation_energy_eV_per_atom": -0.5, "structure_is_from": "the Materials Project"}], "energy_above_that_mixture_meV_per_atom": 3}, "structure": {"cell": {"a": 5.53, "b": 10.953, "c": 4.114}, "sites": [["Mn", "4g", 0.1915, 0.1394, 0], ["Pd", "2b", 0, 0, 0.5], ["Pd", "4g", 0.2076, 0.3842, 0], ["Pd", "4h", 0.0551, 0.7463, 0.5], ["Sn", "2d", 0, 0.5, 0.5]], "relaxed_in": "r²SCAN", "before_relaxation": {"source": "a calculated one from the Alexandria database", "space_group": "Pbam", "cell": {"a": 5.609, "b": 10.993, "c": 4.125}, "sites": [["Mn", "4g", 0.195, 0.1389, 0], ["Pd", "2b", 0, 0, 0.5], ["Pd", "4g", 0.2132, 0.384, 0], ["Pd", "4h", 0.0528, 0.7465, 0.5], ["Sn", "2d", 0, 0.5, 0.5]]}}, "notes_on_the_results": {"notes": ["The relaxed crystal is itself among the listed phases, one from Alexandria.", "Its electrons could fill whole bands, but these overlap the next by at least 1.04 eV."]}, "run_times": {"relaxation_and_ground_state": ["The learned potential PET-OMat, first guess at the structure, which DFT may not use (16 atoms): 8 s on 4 vCPUs (AMD EPYC).", "r²SCAN single point, 13 runs (spin-polarised): from 15 s (16 atoms, 40 k-points) to 3.4 min (16 atoms, 378 k-points) on 4 vCPUs, summing to 23 min.", "r²SCAN single point, 5 runs (spin-polarised): from 26 s (16 atoms, 180 k-points, light settings) to 73 s (16 atoms, 378 k-points) on 16 vCPUs, summing to 3.3 min.", "r²SCAN single point (32 atoms, 96 k-points, spin-polarised, light settings): 4 s on one H100 GPU.", "r²SCAN relaxation (16 atoms, 168 k-points, spin-polarised, 5 steps): 74 s on 4 vCPUs (Intel Xeon 6975P-C).", "r²SCAN relaxation (16 atoms, 378 k-points, spin-polarised, 4 steps): 56 s on 16 vCPUs (AMD EPYC).", "r²SCAN relaxation (16 atoms, 378 k-points, spin-polarised, 4 steps): 7 s on one H100 GPU.", "r²SCAN single point with band energies (16 atoms, 378 k-points, bands at 158 k-points, spin-polarised): 1.7 min on 16 vCPUs (Intel Xeon).", "r²SCAN single point with density of states (16 atoms, 108 k-points, 864-point k-mesh for the density of states, spin-polarised): 5 s on one H100 GPU.", "r²SCAN+SOC single point with density of states (16 atoms, 108 k-points, 864-point k-mesh for the density of states): 13 min on 16 vCPUs (AMD EPYC).", "Together these used 6.6 vCPU-hours and 16 s of an H100."]}}